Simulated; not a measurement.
{"material": "amorphous SiO₂/largely crystalline HfO₂ with an oxide layer of 50% Nd and 50% P", "family": "dipole layers between amorphous silica and largely crystalline hafnia", "design": {"dopant": "Nd", "codopant": "P", "share": 50}, "added_cations_1e14_per_cm2": {"Nd": 3.63, "P": 3.63}, "method": "Learned potentials made this structure. NEP89 quenched the two films, and PET-MAD relaxed them, and then, with every mass set to 25 u, melted the middle of the stack at 5000 K, held it at 3200 K for 4.5 ps, cooled it to 1400 K in 9 ps and then to 100 K, and relaxed it. r²SCAN in our DFT code at 500 eV (PAW, Γ point, dipole correction) then relaxed it for up to 12 steps, towards 0.12 eV/Å. Atoms tagged 0 stayed where the potentials put them, and those tagged 2 moved as one body. The undoped stacks' and crystalline oxides' values were calculated beforehand in our DFT code, with the same PAW files. A threshold shift is the vacuum step of a blank, which is the same stack with a layer of HfO₂, less this stack's. The learned potential is poor for open 4f shells, so it melted La in place of Nd, and only the DFT relaxation tells the two apart. There Nd is trivalent, with its 4f electrons held in the core, so their levels are left out of the gap. In trials with P alone, no chain of bonds joined the silica to the hafnia in 3 of 16 cells. The shift of such a cell is that of two separate faces with the oxide between them, and not of a bonded gate stack.", "check_against_measurements": "This method missed its check: for six elements, differences between mean shifts were 0.32 V off, where 0.25 was allowed and predicting no change gives 0.44. That supports a large change's direction, and not its size. The other quantities are unchecked. No measured shift was compared for Nd. No measured shift was compared for P.", "limits": "There is no silicon channel, gate metal or fixed charge, and the layer was put at the interface by hand. The potentials have no explicit long-range electrostatics. PET-MAD's energies favour large dipoles more than r²SCAN's do, so it probably exaggerates differences between layers. The slab's free faces can set its gap. The melt's height is fixed by an assumed volume for each oxide, which the added thickness mostly repeats.", "note": "This is one small glass. Its step scatters from glass to glass by 0.6 to 1.2 V, depending on the layer, so only the mean of many is a prediction. A state's shares are as our DFT code divides it among the atoms, and another division would give other shares.", "caution": "Some of these results are doubtful; see the notes after them.", "zero_of_the_shifts": "The blank only adds HfO₂ to HfO₂, which should shift nothing, yet its vacuum step lies 0.26 ± 0.05 V from that of the stack with no layer, for an unknown cause. So the zero of these shifts is unsure by about that much, and those from the blank were mostly more negative than the measured ones.", "threshold_shift_of_all_cells_V": {"mean": -0.519, "standard_error": 0.081, "cells": 128, "mean_from_the_stack_with_no_layer": -0.254}, "r2SCAN": {"vacuum_step_hafnia_less_silica_eV": -1.234, "slab_gap_eV": 3.763, "highest_filled_state_shares": {"O": 0.94, "Si": 0.01, "Hf": 0.01, "P": 0.0, "Nd": 0.04}, "lowest_empty_state_shares": {"O": 0.39, "Si": 0.0, "Hf": 0.61, "P": 0.0, "Nd": 0.0}, "threshold_shift_V": -0.607, "largest_force_left_eV_per_angstrom": 0.447, "dopants": {"Nd": {"effective_coordination_number": 3.78, "oxygen_bond_angstrom": 2.286, "share_of_its_oxygens_on_Si": 0.31, "share_of_its_oxygens_on_Hf": 0.44}, "P": {"effective_coordination_number": 3.92, "oxygen_bond_angstrom": 1.531, "share_of_its_oxygens_on_Si": 0.25, "share_of_its_oxygens_on_Hf": 0.5}}, "Si_O_Si_bridges": 41, "oxygens_on_one_Si": 14, "O_O_bonds": 0}, "structure_from_the_learned_potentials": {"cell_angstrom": [10.5, 10.5, 30.0], "elements": "O Si O Si O O Si Si O Si O Si O O O O Si O O O O Si Si O O O Si O O O O O Si O O O O Si O O O O Si O O Si Si Si O O O Si O O Si O O O O O O Si Si O O O O O Si Si Si Si O Hf O O Hf O O O Hf Hf O O O Hf O Hf O Hf O O Hf O O O O Hf O O O O O Hf Hf O O Hf Hf O O Hf Hf O Hf O O Hf O O O O O O O O Hf O Hf O Hf O O O O O O Hf O O O Hf Hf Hf P Nd O P P O O O O Nd O O O O O P O O Nd O O Nd O O", "tags": "001110000111110001010111100110010101011101101011111100110110000000000011112222222112121111212222121111112121222222222121111222211122121211112111111111111111111111111111", "positions_angstrom": [[10.264, 2.8, 5.428], [2.263, 7.018, 6.972], [2.584, 2.465, 15.372], [7.629, 10.332, 11.941], [5.189, 3.67, 10.475], [3.798, 2.827, 8.217], [10.419, 5.594, 7.468], [8.931, 3.667, 5.936], [3.517, 6.931, 5.969], [6.28, 4.758, 11.025], [4.55, 1.17, 10.162], [4.063, 2.69, 9.816], [7.792, 4.289, 10.896], [5.202, 9.09, 10.462], [2.628, 7.058, 8.553], [5.298, 7.05, 7.793], [6.586, 6.3, 8.385], [8.766, 2.936, 12.838], [7.691, 7.498, 8.45], [9.106, 6.957, 10.868], [1.378, 5.684, 6.789], [0.084, 10.437, 12.448], [4.879, 8.934, 14.804], [9.114, 2.422, 9.904], [0.789, 0.142, 10.978], [4.754, 1.205, 6.276], [3.985, 2.627, 6.613], [7.095, 0.311, 10.492], [0.988, 0.701, 13.502], [5.816, 10.239, 8.246], [1.142, 0.468, 6.058], [3.639, 6.965, 11.068], [9.658, 3.0, 8.498], [5.086, 7.634, 15.664], [2.437, 2.69, 6.064], [3.47, 9.892, 14.794], [10.167, 6.987, 8.244], [9.125, 7.752, 12.345], [2.653, 2.975, 10.639], [4.99, 8.484, 13.254], [7.506, 3.908, 5.15], [1.35, 8.169, 10.444], [5.649, 10.473, 9.83], [3.308, 9.922, 7.368], [0.072, 3.844, 11.278], [5.055, 7.336, 6.206], [0.573, 9.474, 9.891], [9.088, 7.586, 9.329], [6.197, 6.02, 9.941], [9.054, 0.438, 12.282], [9.491, 9.119, 9.662], [1.609, 4.153, 11.181], [1.452, 8.335, 6.464], [1.031, 9.946, 8.464], [2.361, 6.961, 10.124], [5.874, 5.577, 12.362], [5.306, 8.948, 5.982], [1.736, 5.496, 10.357], [9.215, 6.888, 13.682], [5.923, 6.235, 5.34], [10.247, 4.506, 8.65], [1.723, 9.815, 7.043], [6.281, 4.722, 5.912], [6.855, 5.044, 7.401], [4.933, 3.802, 5.984], [8.547, 2.899, 7.319], [9.44, 5.187, 6.246], [0.447, 2.175, 7.913], [0.943, 2.064, 6.343], [4.836, 10.209, 6.94], [2.522, 9.719, 16.133], [9.035, 3.3, 11.332], [5.214, 1.87, 14.419], [9.398, 0.992, 20.602], [0.58, 6.334, 24.786], [0.575, 8.776, 24.848], [9.33, 2.388, 24.425], [2.326, 6.383, 22.828], [4.076, 6.333, 24.785], [2.327, 1.135, 22.844], [2.326, 7.629, 24.417], [3.96, 9.176, 19.179], [3.861, 2.343, 20.516], [9.326, 9.108, 23.035], [9.66, 7.468, 16.708], [5.829, 2.388, 24.425], [7.536, 0.339, 21.157], [4.342, 3.855, 19.288], [8.876, 3.466, 17.728], [9.313, 6.578, 20.771], [5.824, 6.387, 22.827], [7.595, 5.127, 21.183], [0.579, 4.97, 23.31], [2.327, 3.853, 23.028], [7.578, 8.776, 24.85], [0.577, 3.532, 24.844], [4.068, 10.376, 21.214], [9.327, 7.631, 24.418], [6.107, 2.771, 19.445], [4.39, 7.714, 20.506], [5.962, 5.311, 19.115], [1.666, 6.28, 16.654], [0.515, 7.606, 20.363], [0.207, 7.117, 15.181], [4.077, 10.222, 23.326], [0.54, 0.001, 21.31], [9.33, 6.383, 22.831], [0.044, 3.689, 18.896], [7.578, 10.224, 23.328], [5.829, 3.858, 23.03], [7.578, 1.09, 24.803], [2.328, 2.385, 24.426], [0.577, 10.222, 23.326], [9.331, 3.854, 23.026], [7.58, 4.97, 23.307], [0.58, 1.088, 24.802], [4.075, 8.774, 24.846], [7.673, 4.106, 19.224], [4.078, 1.088, 24.801], [0.917, 2.895, 17.166], [3.923, 5.103, 20.924], [2.231, 10.092, 19.343], [8.969, 2.925, 20.214], [5.828, 9.112, 23.038], [7.581, 3.532, 24.84], [5.828, 1.139, 22.844], [5.826, 7.63, 24.417], [2.655, 7.189, 18.769], [5.694, 1.049, 20.592], [7.341, 4.543, 15.446], [4.077, 4.969, 23.309], [2.326, 9.108, 23.035], [7.653, 7.638, 20.439], [9.328, 1.134, 22.845], [9.357, 5.43, 19.179], [7.575, 6.335, 24.781], [0.889, 2.242, 19.966], [2.134, 6.348, 20.702], [0.612, 5.152, 21.21], [1.851, 4.975, 18.904], [4.077, 3.531, 24.842], [5.369, 7.537, 11.64], [2.263, 1.015, 20.728], [6.01, 6.587, 20.708], [2.534, 5.957, 17.817], [9.072, 3.318, 15.15], [10.348, 8.821, 12.621], [1.979, 5.217, 14.012], [2.236, 2.186, 16.822], [3.868, 5.267, 17.562], [1.919, 0.633, 16.795], [2.122, 4.205, 12.749], [0.62, 4.908, 14.714], [5.47, 5.458, 15.188], [5.486, 10.384, 19.056], [3.513, 9.119, 17.216], [6.004, 10.073, 15.192], [9.453, 0.038, 18.928], [6.524, 0.448, 12.957], [6.388, 0.909, 14.472], [3.33, 2.547, 17.822], [1.196, 8.872, 15.8], [0.19, 8.893, 18.262], [7.664, 1.385, 15.06], [7.694, 8.668, 12.135], [3.059, 1.644, 13.391], [3.258, 4.876, 14.72], [1.845, 6.681, 13.641]]}, "structure_after_r2SCAN": {"cell_angstrom": [10.5, 10.5, 30.0], "elements": "O Si O Si O O Si Si O Si O Si O O O O Si O O O O Si Si O O O Si O O O O O Si O O O O Si O O O O Si O O Si Si Si O O O Si O O Si O O O O O O Si Si O O O O O Si Si Si Si O Hf O O Hf O O O Hf Hf O O O Hf O Hf O Hf O O Hf O O O O Hf O O O O O Hf Hf O O Hf Hf O O Hf Hf O Hf O O Hf O O O O O O O O Hf O Hf O Hf O O O O O O Hf O O O Hf Hf Hf P Nd O P P O O O O Nd O O O O O P O O Nd O O Nd O O", "tags": "001110000111110001010111100110010101011101101011111100110110000000000011112222222112121111212222121111112121222222222121111222211122121211112111111111111111111111111111", "positions_angstrom": [[10.264, 2.8, 5.428], [2.263, 7.018, 6.972], [2.125, 2.098, 15.483], [7.482, 10.174, 11.94], [5.104, 3.621, 10.473], [3.798, 2.827, 8.217], [10.419, 5.594, 7.468], [8.931, 3.667, 5.936], [3.517, 6.931, 5.969], [6.223, 4.703, 10.976], [4.463, 1.102, 10.134], [4.002, 2.631, 9.813], [7.727, 4.202, 10.804], [5.15, 9.026, 10.501], [2.628, 7.058, 8.553], [5.298, 7.05, 7.793], [6.586, 6.3, 8.385], [8.562, 2.804, 12.793], [7.691, 7.498, 8.45], [9.046, 6.839, 10.762], [1.378, 5.684, 6.789], [-0.077, 10.211, 12.481], [4.549, 8.64, 14.882], [9.128, 2.369, 9.886], [0.679, 0.049, 11.052], [4.754, 1.205, 6.276], [3.985, 2.627, 6.613], [7.01, 0.27, 10.519], [0.804, 0.392, 13.598], [5.816, 10.239, 8.246], [1.142, 0.468, 6.058], [3.575, 6.89, 11.065], [9.658, 3.0, 8.498], [4.875, 7.428, 15.844], [2.437, 2.69, 6.064], [3.06, 9.402, 14.908], [10.167, 6.987, 8.244], [8.944, 7.568, 12.232], [2.548, 2.906, 10.57], [4.772, 8.241, 13.348], [7.506, 3.908, 5.15], [1.306, 8.13, 10.423], [5.571, 10.404, 9.839], [3.308, 9.922, 7.368], [-0.014, 3.784, 11.345], [5.055, 7.336, 6.206], [0.543, 9.449, 9.882], [9.074, 7.57, 9.296], [6.16, 5.964, 9.897], [8.899, 0.242, 12.37], [9.463, 9.095, 9.649], [1.524, 4.085, 11.142], [1.452, 8.335, 6.464], [1.031, 9.946, 8.464], [2.313, 6.913, 10.116], [5.86, 5.532, 12.292], [5.306, 8.948, 5.982], [1.644, 5.459, 10.361], [8.928, 6.595, 13.487], [5.923, 6.235, 5.34], [10.247, 4.506, 8.65], [1.723, 9.815, 7.043], [6.281, 4.722, 5.912], [6.855, 5.044, 7.401], [4.933, 3.802, 5.984], [8.547, 2.899, 7.319], [9.44, 5.187, 6.246], [0.447, 2.175, 7.913], [0.943, 2.064, 6.343], [4.836, 10.209, 6.94], [1.936, 9.137, 16.058], [8.939, 3.222, 11.32], [4.764, 1.519, 14.192], [8.506, 0.102, 20.508], [-0.334, 5.433, 24.715], [-0.339, 7.875, 24.776], [8.415, 1.487, 24.354], [1.411, 5.482, 22.756], [3.161, 5.432, 24.713], [1.412, 0.234, 22.772], [1.412, 6.728, 24.345], [3.129, 8.415, 19.151], [3.024, 1.527, 20.57], [8.412, 8.207, 22.963], [9.102, 6.771, 16.567], [4.914, 1.487, 24.354], [6.649, -0.543, 21.087], [3.529, 3.018, 19.332], [8.124, 2.654, 17.582], [8.379, 5.72, 20.704], [4.909, 5.486, 22.755], [6.702, 4.236, 21.095], [-0.335, 4.069, 23.238], [1.412, 2.952, 22.957], [6.663, 7.875, 24.778], [-0.337, 2.631, 24.772], [3.176, 9.515, 21.129], [8.412, 6.73, 24.346], [5.273, 1.958, 19.46], [3.668, 6.933, 20.375], [5.183, 4.506, 18.919], [1.041, 5.724, 16.61], [-0.433, 6.769, 20.311], [-0.261, 6.646, 15.063], [3.163, 9.321, 23.254], [-0.341, -0.846, 21.235], [8.415, 5.482, 22.759], [-0.786, 2.868, 18.823], [6.664, 9.323, 23.256], [4.914, 2.957, 22.959], [6.664, 0.189, 24.731], [1.413, 1.484, 24.354], [-0.337, 9.321, 23.255], [8.416, 2.953, 22.955], [6.666, 4.069, 23.236], [-0.334, 0.188, 24.731], [3.161, 7.873, 24.774], [6.856, 3.237, 19.052], [3.164, 0.187, 24.73], [0.195, 2.243, 17.059], [3.059, 4.32, 20.874], [1.368, 9.329, 19.248], [8.109, 2.039, 20.057], [4.914, 8.211, 22.967], [6.666, 2.632, 24.769], [4.913, 0.238, 22.772], [4.912, 6.729, 24.345], [1.74, 6.487, 18.853], [4.825, 0.225, 20.551], [6.627, 4.217, 15.63], [3.162, 4.068, 23.237], [1.412, 8.207, 22.963], [6.749, 6.795, 20.43], [8.414, 0.234, 22.773], [8.459, 4.588, 19.103], [6.661, 5.434, 24.709], [0.063, 1.426, 19.873], [1.146, 5.526, 20.679], [-0.313, 4.268, 21.13], [0.847, 4.316, 18.82], [3.162, 2.63, 24.77], [5.297, 7.434, 11.706], [1.377, 0.198, 20.669], [5.139, 5.702, 20.635], [1.667, 5.286, 17.868], [8.413, 3.149, 15.112], [10.171, 8.595, 12.561], [1.754, 4.931, 14.042], [1.565, 1.605, 16.786], [3.006, 4.578, 17.74], [1.366, 0.067, 16.694], [2.081, 4.054, 12.709], [0.337, 4.489, 14.519], [4.8, 5.239, 16.119], [4.61, 9.663, 18.955], [2.656, 8.302, 17.205], [5.596, 9.882, 15.229], [8.611, -0.848, 18.856], [6.328, 0.12, 12.968], [5.982, 0.64, 14.406], [2.529, 1.894, 17.943], [0.556, 8.404, 15.66], [-0.484, 8.134, 18.186], [7.171, 1.239, 15.062], [7.532, 8.498, 12.032], [2.645, 1.617, 13.415], [2.975, 4.54, 14.842], [1.611, 6.412, 13.77]]}, "notes_on_the_results": {"known_limit": "Where our DFT code holds a lanthanide's 4f shell in the core, it uses pslibrary's PAW files with an added f projector. That projector was set by agreement with VASP, so a repeat in VASP isn't wholly independent. "}, "run_times": ["melt and quench of 2 cells with the learned potential PET-MAD, 64 runs (168 atoms): 2,090 to 5,038 s each on 4 vCPUs (AMD EPYC, Intel Xeon).", "r²SCAN relaxation in our DFT code, 128 runs (168 atoms): 156 to 801 s each on 16 vCPUs (AMD EPYC, Intel Xeon).", "HSE06 single point in our DFT code, 4 runs (168 atoms): 459 to 855 s each on 16 vCPUs (AMD EPYC, Intel Xeon)."]}